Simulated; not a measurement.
{"series": "Exchange of OMe in Ti(OMe)3Z with HF, in the gas", "what_changes": "the ligand Z, which stays", "about": "These values are gathered from the members' own records, and the series may have further members that aren't given here. A pair of members is compared in the methods that have both. The methods disagree on it if two put it in opposite orders, each by more than any stated margin, and it's otherwise too close to tell if one is within that margin. Signs are counted likewise. A percentage is null where the mean size is within the margin. Agreement between methods doesn't show that they're right.", "quantities": [{"quantity": "the reaction's enthalpy at 298 K, in kJ/mol", "methods_and_checks": ["Single points, in Gaussian bases, on PBE0-D3(BJ) structures, with shared vibrational and spin–orbit terms. CCSD(T) is in a triple-zeta basis, with MP2's correction to quadruple zeta. A member may never have been made. The check that follows covers only the members that are marked as within it. On 30 measured exchange enthalpies (nearly all the mean, per ligand, of replacing all of a centre's halides, methyls or hydrides with HF or water), ωB97M-V is off by a mean of 5 kJ/mol (11%), and passes the marks that were set beforehand."], "members": [{"member": "TiCp(OMe)3 (Z = Cp)", "ωB97M-V": -49.0, "PBE0-D3(BJ)": -45.5, "r²SCAN-D4": -48.8, "ωB97M(2)": -45.0, "CCSD(T)": -38.9}, {"member": "Ti(C5Me5)(OMe)3 (Z = C5Me5, pentamethylcyclopentadienyl)", "ωB97M-V": -49.3, "PBE0-D3(BJ)": -46.3, "r²SCAN-D4": -49.7, "ωB97M(2)": -45.2, "CCSD(T)": -38.9}, {"member": "Ti(OMe)4 (Z = OMe, methoxo)", "ωB97M-V": -49.2, "PBE0-D3(BJ)": -46.1, "r²SCAN-D4": -49.4, "ωB97M(2)": -46.3, "CCSD(T)": -39.6}], "agreement": {"margin": 4.0, "all methods": {"on_each_member's_sign": {"agree": 3, "disagree": 0}, "on_each_pair's_order": {"agree": 0, "disagree": 0, "too_close_to_tell": 3}}, "PBE0-D3(BJ) against ωB97M-V": {"on_each_member's_sign": {"agree": 3, "disagree": 0}, "on_each_pair's_order": {"agree": 0, "disagree": 0, "too_close_to_tell": 3}, "mean_difference": 3.2, "mean_absolute_difference_as_percent_of_the_mean_size": 6.5, "mean_absolute_difference_in_changes_between_members_as_percent_of_their_mean_size": null}, "r²SCAN-D4 against ωB97M-V": {"on_each_member's_sign": {"agree": 3, "disagree": 0}, "on_each_pair's_order": {"agree": 0, "disagree": 0, "too_close_to_tell": 3}, "mean_difference": -0.133, "mean_absolute_difference_as_percent_of_the_mean_size": 0.5, "mean_absolute_difference_in_changes_between_members_as_percent_of_their_mean_size": null}, "ωB97M(2) against ωB97M-V": {"on_each_member's_sign": {"agree": 3, "disagree": 0}, "on_each_pair's_order": {"agree": 0, "disagree": 0, "too_close_to_tell": 3}, "mean_difference": 3.67, "mean_absolute_difference_as_percent_of_the_mean_size": 7.5, "mean_absolute_difference_in_changes_between_members_as_percent_of_their_mean_size": null}, "CCSD(T) against ωB97M-V": {"on_each_member's_sign": {"agree": 3, "disagree": 0}, "on_each_pair's_order": {"agree": 0, "disagree": 0, "too_close_to_tell": 3}, "mean_difference": 10.0, "mean_absolute_difference_as_percent_of_the_mean_size": 20.4, "mean_absolute_difference_in_changes_between_members_as_percent_of_their_mean_size": null}}}, {"quantity": "the saddle point's enthalpy over the separate reactants at 298 K, in kJ/mol", "methods_and_checks": ["Single points, in Gaussian bases, on PBE0-D3(BJ) structures, with shared vibrational and spin–orbit terms. CCSD(T) is in a triple-zeta basis, with MP2's correction to quadruple zeta. A member may never have been made. The check that follows covers only the members that are marked as within it. A check on 9 measured activation energies (of β-hydride elimination from alkyls of B, Al and Ga, and of the decay of SiH4, Si2H6 and GeH4) missed its marks, as only 5 gave a saddle in PBE0. With ωB97M-V added for such saddles, 9 of the same cases give one, and ωB97M-V is off by a mean of 10 kJ/mol (6.3%), and most on Si2H6, whose saddle lies under its products. Its changes between like molecules are 83% off, and too few are clear for a verdict. Any complex of the two reactants isn't calculated here. Where a Lewis acid meets a base such as NH3 or H2O, the barrier from their complex can be higher by 100 kJ/mol or more."], "members": [{"member": "TiCp(OMe)3 (Z = Cp)", "note": "The saddle lies below the separate reactants, which first bind to each other.", "ωB97M-V": -16.1, "PBE0-D3(BJ)": -14.3, "r²SCAN-D4": -26.5, "ωB97M(2)": -16.0, "CCSD(T)": -13.4}, {"member": "Ti(C5Me5)(OMe)3 (Z = C5Me5, pentamethylcyclopentadienyl)", "note": "The saddle lies below the separate reactants, which first bind to each other.", "ωB97M-V": -28.1, "PBE0-D3(BJ)": -26.0, "r²SCAN-D4": -38.8, "ωB97M(2)": -26.6}, {"member": "Ti(OMe)4 (Z = OMe, methoxo)", "note": "The saddle lies below the separate reactants, which first bind to each other.", "ωB97M-V": -29.4, "PBE0-D3(BJ)": -29.4, "r²SCAN-D4": -42.0, "ωB97M(2)": -28.8, "CCSD(T)": -27.6}], "agreement": {"margin": 4.0, "all methods": {"on_each_member's_sign": {"agree": 3, "disagree": 0}, "on_each_pair's_order": {"agree": 2, "disagree": 0, "too_close_to_tell": 1}}, "PBE0-D3(BJ) against ωB97M-V": {"on_each_member's_sign": {"agree": 3, "disagree": 0}, "on_each_pair's_order": {"agree": 2, "disagree": 0, "too_close_to_tell": 1}, "mean_difference": 1.3, "mean_absolute_difference_as_percent_of_the_mean_size": 5.3, "mean_absolute_difference_in_changes_between_members_as_percent_of_their_mean_size": 15.8}, "r²SCAN-D4 against ωB97M-V": {"on_each_member's_sign": {"agree": 3, "disagree": 0}, "on_each_pair's_order": {"agree": 2, "disagree": 0, "too_close_to_tell": 1}, "mean_difference": -11.2, "mean_absolute_difference_as_percent_of_the_mean_size": 45.8, "mean_absolute_difference_in_changes_between_members_as_percent_of_their_mean_size": 16.5}, "ωB97M(2) against ωB97M-V": {"on_each_member's_sign": {"agree": 3, "disagree": 0}, "on_each_pair's_order": {"agree": 2, "disagree": 0, "too_close_to_tell": 1}, "mean_difference": 0.733, "mean_absolute_difference_as_percent_of_the_mean_size": 3.0, "mean_absolute_difference_in_changes_between_members_as_percent_of_their_mean_size": 10.5}, "CCSD(T) against ωB97M-V": {"on_each_member's_sign": {"agree": 2, "disagree": 0}, "on_each_pair's_order": {"agree": 1, "disagree": 0}, "mean_difference": 2.25, "mean_absolute_difference_as_percent_of_the_mean_size": 9.9, "mean_absolute_difference_in_changes_between_members_as_percent_of_their_mean_size": 6.8}}}]}